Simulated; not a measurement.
{"formula": "SrRh2Sn2", "space_group": "P4/nmm", "property": "band gap", "method": {"name": "HSE06, without phonons or spin–orbit coupling", "program": "dft", "known_error": "In our tests HSE06 closed several narrow gaps, of up to 0.3 eV, and an optical one of 0.75 eV. A zero can also be false where the real crystal has a lower symmetry."}, "values": {"band_gap_eV": 0.0, "band_gap_with_spin_orbit_eV": null}, "structure": {"origin_choice": 2, "cell": {"a": 4.538, "c": 10.761}, "sites": [["Sr", "2c", 0.25, 0.25, 0.2449], ["Rh", "2a", 0.75, 0.25, 0], ["Rh", "2c", 0.25, 0.25, 0.6299], ["Sn", "2b", 0.75, 0.25, 0.5], ["Sn", "2c", 0.25, 0.25, 0.8752]], "relaxed_in": "r²SCAN", "starting_structure": "a calculated one from the Open Quantum Materials Database"}, "ground_state": {"method": "r²SCAN", "program": "dft", "energy_above_hull_meV_per_atom": 0, "band_gap_eV": 0.0, "band_gap_with_spin_orbit_eV": 0.0, "magnetic_order": "none"}, "notes_on_the_results": {"notes": ["HSE06 with spin–orbit coupling wasn't run, since so plain a metal would have no gap with it either."]}, "run_times": {"this_property": ["HSE06 single point with band energies (10 atoms, 72 k-points, bands at 8 k-points): 28 s on 16 vCPUs (AMD EPYC)."]}}